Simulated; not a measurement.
{"formula": "Ca2Ru3O8", "space_group": "C2/m", "property": "Mössbauer parameters", "of": {"nucleus": "99Ru"}, "method": {"name": "r²SCAN", "program": "dft", "known_error": "In our tests its isomer shifts missed 11 measured ones by 0.06 mm/s on average, of a range of 1.9."}, "notes": ["The parameters are for atoms at rest. Velocities are for the γ ray of 89.4 keV. The coupling is eQVzz, for the excited level's tabulated quadrupole moment Q of +231 mb (Stone, IAEA, INDC(NDS)-0833, 2021). A site's number counts its element's sites in the structure's order.", "The hyperfine field rests on the calculated magnetic order, leaves out its orbital and dipolar parts, which can be as large, and isn't given as a value. In our tests on two oxides, with parallel spins, it was 0.9 and 2.9 times the measured one.", "The isomer shift is against Ru metal, from the density at the nucleus by a straight line that is fitted to the measured shifts of 11 sites. Four of those are complex ions, which we calculated in salts of our own choice. We haven't compared this nucleus's calculated couplings with measured ones.", "The gradients are those of the magnetic state, whose order, uneven filling of the orbitals or slight distortion can give a site a gradient or an asymmetry that the structure's symmetry forbids.", "The gradient at Ru depends on how its open d shell is filled, which spin–orbit coupling, left out here, can change. In our tests on four salts of Fe with nearly degenerate d orbitals, the splittings were mostly 1.6 to 3 times too large.", "The remaining notes are on the crystal's structure and ground state.", "r²SCAN can choose the wrong magnetic order, or give one to a crystal that really has none."], "caution": "The crystal's structure or ground state is in some doubt; see the notes after the results.", "values": {"sites": {"Ru1": {"isomer_shift_mm_per_s": -0.3, "quadrupole_coupling_mm_per_s": 1.07, "Vzz_1e21_V_per_m2": 13.9, "asymmetry": 0.05, "Vzz_axis": "at 43° to its shortest bond (to O)", "contact_hyperfine_field_T": null}, "Ru2": {"isomer_shift_mm_per_s": -0.24, "quadrupole_coupling_mm_per_s": 1.03, "Vzz_1e21_V_per_m2": 13.3, "asymmetry": 0.11, "Vzz_axis": "towards a neighbouring O", "contact_hyperfine_field_T": null}}, "mean_isomer_shift_mm_per_s": -0.26}, "structure": {"cell": {"a": 11.111, "b": 6.291, "c": 5.068, "beta": 110.21}, "sites": [["Ca", "4i", 0.2776, 0, 0.8402], ["Ru", "2a", 0, 0, 0], ["Ru", "4h", 0, 0.258, 0.5], ["O", "4i", 0.0982, 0, 0.4168], ["O", "4i", 0.4014, 0, 0.5588], ["O", "8j", 0.1086, 0.2183, 0.9]], "relaxed_in": "r²SCAN", "starting_structure": "a calculated one from the Open Quantum Materials Database"}, "ground_state": {"method": "r²SCAN", "program": "dft", "energy_above_hull_meV_per_atom": 35, "magnetic_order": "antiferromagnetic"}, "notes_on_the_results": {"notes": ["At Ru1 the calculation gives a contact hyperfine field of size 24.1 T.", "At Ru2 the calculation gives a contact hyperfine field of size 26.5 T.", "By Löwdin's projections, Ru1's d orbitals hold 6.22 electrons, and dxy + dx²−y² − (dxz + dyz)/2 − dz² is +0.48, with z along the axis of Vzz; Ru2's d orbitals hold 6.22 electrons, and dxy + dx²−y² − (dxz + dyz)/2 − dz² is +0.48, with z along the axis of Vzz. These counts move charge from anions to cations, so they compare only between sites with like neighbours, and to about 0.03 electron. A positive imbalance makes Vzz more positive, but uneven p orbitals, which aren't counted, often outweigh it.", "The remaining notes are on the crystal's structure and ground state.", "The crystal's relaxation began in space group P1 with 13 atoms in the primitive cell, and ended within 0.03 Å of the higher symmetry of space group C2/m.", "Without a U, the gap in r²SCAN of a compound with moments on an open d shell can be several times too narrow.", "The ground state leaves out spin–orbit coupling, which is strong on Ru, and can change or remove the moments, and with them the order and any gap."]}, "run_times": {"this_property": ["r²SCAN single point with electric field gradients (26 atoms, 140 k-points, spin-polarised): 40 s on 16 vCPUs (AMD EPYC).", "r²SCAN single point (26 atoms, 140 k-points, spin-polarised): 45 s on 16 vCPUs (AMD EPYC).", "Together these used 23 vCPU-minutes."]}}